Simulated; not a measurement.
{"formula": "NiCmO3", "space_group": "Pnma", "property": "orbital make-up of the electronic states", "method": {"name": "r²SCAN+U (U = 2.4 eV on Ni), with Löwdin's projections of the states", "program": "our DFT code", "known_error": "In our tests on eleven compounds of Cr to Ni, VASP's U, which acts on other orbitals than our DFT code's, gave the d states 1 to 9 points more of the valence edge, in one made the lowest empty state another band's, and moved the d states' centre up by up to 0.4 eV and the anion's p down by up to 0.6 in the five where those were compared, while another choice of orbitals often changes a share by 10 to 60% of itself."}, "notes": ["Our DFT code projects the states on free atoms' orbitals, made orthogonal by Löwdin's method, and our own script averages over energy, so counts and shares are approximate.", "A shell's centre is the mean energy of the middle 80% of its filled states, over all its element's atoms, and its marks are the means around their 10% and 90% points. Its count includes its share of the bonds, so a formally empty shell has one too.", "What a shell has below the lowest energy that is counted, as in the 2s bands of N, O and F, is left out, so its count can be short.", "Energies are from the Fermi level, and states are counted down to −12 eV. A shell may have gaps between its marks, so its centre is a mean and needn't be a level. Weight in a distant band can pull a mark far out, and the centre too.", "The U lowers the filled states of the shell that it acts on and raises the empty ones, so these figures depend on its size.", "In reality the 5f states of Cm are much changed by spin–orbit coupling and by correlation, which are left out, so their figures are only a rough guide.", "Densities of states are of both spins, and are converged to about 5%, except beside narrow peaks and in dips. Those at the Fermi level are averaged over about 0.1 eV, so beside a steep edge they take in its tail.", "The rest of the states lies in shells that aren't named, such as most elements' outer s, or in no orbital, as between the atoms. Most metals' empty p shells aren't projected on, so their neighbours' counts and shares take in part of that weight.", "The d shell of Cm is wide enough to take in part of the neighbours' states, so its weight in the filled states and at the Fermi level can be too high.", "The remaining notes are on the crystal's structure and ground state.", "Nearly all the compounds of Cm from which the hull is built are copies of like elements' compounds, so a missing competing phase is likelier than usual.", "r²SCAN+U can choose the wrong magnetic order, or give one to a crystal that really has none."], "caution": "The crystal's structure or ground state is in some doubt; see the notes after the results.", "structure": {"cell": {"a": 5.507, "b": 7.599, "c": 5.343}, "sites": [["Ni", "4a", 0, 0, 0], ["Cm", "4c", 0.0574, 0.25, 0.4863], ["O", "4c", 0.4803, 0.25, 0.588], ["O", "8d", 0.2056, 0.5463, 0.7053]], "relaxed_in": "r²SCAN+U (U = 2.4 eV on Ni)", "starting_structure": "a guess, made by putting other elements into another crystal's structure, with its cell estimated from like compounds, by learned potentials and a fit to DFT's volumes"}, "values": {"filled_shells": {"Ni 3d": {"electrons_per_atom": 8.1, "centre_eV": -3.76, "lower_mark_eV": -5.9, "upper_mark_eV": -1.5}, "Cm 6d": {"electrons_per_atom": 1.2, "centre_eV": -3.61, "lower_mark_eV": -5.8, "upper_mark_eV": -1.2}, "Cm 5f": {"electrons_per_atom": 7.1, "centre_eV": -1.21, "lower_mark_eV": -2.5, "upper_mark_eV": -0.5}, "O 2p": {"electrons_per_atom": 4.9, "centre_eV": -3.11, "lower_mark_eV": -5.7, "upper_mark_eV": -0.9}}, "states_at_the_fermi_level_per_eV_per_atom": 0.25, "mean_states_per_eV_per_atom_in_ranges_from_the_fermi_level": {"−1.5 to 0 eV": 1.23, "−0.3 to 0 eV": 0.57, "0 to 0.3 eV": 0.19, "0 to 1.5 eV": 0.13}, "shares_at_the_fermi_level_percent": {"O 2p": 55, "Cm 5f": 27, "Ni 3d": 14, "Cm 6d": 2, "the rest": 3}, "states_at_the_fermi_level_per_eV_per_atom_of_its_element": {"Ni 3d": 0.17, "Cm 6d": 0.019, "Cm 5f": 0.34, "O 2p": 0.23}}, "ground_state": {"method": "r²SCAN+U", "program": "our DFT code", "energy_above_hull_meV_per_atom": 15, "magnetic_order": "ferromagnetic"}, "notes_on_the_results": {"notes": ["Within 1.5 eV of the Fermi level the density of states, per eV and atom and averaged over about 0.1 eV, is highest (2.59) at −1.20 eV. It stays above half of that from −1.48 to −0.93 eV. Within 1.5 eV of the Fermi level it is lowest (0.004) at the upper end of that range.", "The remaining notes are on the crystal's structure and ground state.", "The electrons with a U may settle in several states, and this is the lowest that a search found in this cell.", "The crystal comes out as a metal with its U, which suits insulators: a U favours moments, and an order of charges or orbitals that would open a gap can be missed.", "Spin–orbit coupling takes the ground state's density of states at the Fermi level from 0.25 to 0.43 per eV per atom."]}, "run_times": {"this_property": ["Our DFT code, r²SCAN+U single point with density of states (20 atoms, 245 k-points, 1,296-point k-mesh for the density of states, spin-polarised): 3.3 min on 16 vCPUs (Intel Xeon)."]}}